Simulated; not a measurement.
{"formula": "Lu2WO6", "space_group": "P2_12_12_1", "property": "point defect", "of": {"defect": "interstitial Lu"}, "method": {"name": "DD-RSH-CAM supercell at one k-point, with the atoms held where r²SCAN left them after a search in PBEsol, and corrected for its size", "program": "VASP 6.6.1, with our DFT code for the band gap and the permittivities, and pydefect 0.10.1 for the correction"}, "notes": ["Charges from +3 to +1 were calculated, in a supercell of 72 atoms whose images lie 10.3 Å apart. There, at one mean-value k-point, away from Γ, VASP relaxed nine defect structures with PBEsol, and then, with r²SCAN, the best at each charge that the defect held. A relaxation stops, often at its first step in the second functional, once it is predicted to gain under 4 meV more in the first or 8 meV in the second, and that gain is counted. One that runs out of steps may have up to 50 meV left. The size correction (after Kumagai and Oba) uses a static permittivity of 17.1 to 19.3 by axis.", "Each charge's spin was chosen at a k-point that splits degenerate levels, and in PBEsol unless another came close there, so a higher one may be the true one. Only its likeliest places were calculated, so a lower one may have been missed. Only the nearest neighbours are listed, so longer bonds may be left out.", "The remaining notes are on the crystal's structure and ground state.", "In a wide-gap oxide of Ti, V, Nb, Ta, Mo or W, the gap in r²SCAN is typically 0 to 15% below the measured edge of absorption, by our tests.", "With spin–orbit coupling a gap in r²SCAN is usually too narrow, so it needn't be nearer the real one than the gap without."], "caution": "Some of these results are doubtful; see the notes after them.", "values": {"host_band_gap_eV": 6.15, "stable_charges": [3, 2, 1, 0], "further_charges_may_be_stable": true, "transition_levels": [{"charges": "+3/+2", "above_valence_band_eV": 4.08, "below_conduction_band_eV": 2.07}, {"charges": "+2/+1", "above_valence_band_eV": 4.44, "below_conduction_band_eV": 1.71}, {"charges": "+1/0", "above_valence_band_eV": null, "below_conduction_band_eV": null}]}, "structure": {"cell": {"a": 5.135, "b": 8.94, "c": 9.753}, "sites": [["Lu", "4a", 0.0147, 0.1038, 0.4674], ["Lu", "4a", 0.04, 0.2194, 0.8736], ["W", "4a", 0.0376, 0.4948, 0.3448], ["O", "4a", 0.09, 0.8421, 0.032], ["O", "4a", 0.1778, 0.6381, 0.8182], ["O", "4a", 0.1776, 0.9543, 0.302], ["O", "4a", 0.1975, 0.6412, 0.2345], ["O", "4a", 0.2345, 0.1155, 0.0699], ["O", "4a", 0.2468, 0.5896, 0.4955]], "relaxed_in": "r²SCAN", "starting_structure": "a calculated one from the Alexandria database"}, "ground_state": {"method": "r²SCAN", "program": "our DFT code", "energy_above_hull_meV_per_atom": 25, "magnetic_order": "none"}, "notes_on_the_results": {"notes": ["VASP then ran DD-RSH-CAM on three of the defect's structures and on the perfect cell, with the atoms held. Those are the states that were stable in r²SCAN or might become so, and the hybrid hasn't tested any other charge. The valence-band top is the perfect cell's highest level, moved by r²SCAN's step from its k-point to the true top, and the gap of 6.2 eV is DD-RSH-CAM's by our DFT code. These values leave out spin–orbit coupling, which narrows the ground state's gap by 0.15 eV. DD-RSH-CAM's share of exact exchange falls from 100% at short range to 22% at long range, which is the inverse of the crystal's electronic permittivity, and is half way between at 0.3 Å. Where a band edge is made of d levels whose shell isn't full, DD-RSH-CAM's gap can be far too wide: by 1 to 3 eV in the monoxides from MnO to NiO (Liu et al., 2020, J. Phys.: Condens. Matter 32, 015502). In our tests it is 0.7 eV too wide in TiO₂, whose shell is empty, and in LiCoO₂, whose cobalt has no moment, it is 6.5 eV where HSE06 gives 4.2.", "As the Fermi level rises through the gap, the defect's charge goes from +3 to +2, then +1, then 0. (+3/+2) lies 4.08 eV above the valence-band top and 2.07 eV below the conduction-band bottom. (+2/+1) lies 4.44 eV above the valence-band top and 1.71 eV below the conduction-band bottom. (+1/0) isn't settled: at a charge of 0, a further electron may well be held like the one before it, but this method can't show by how much. It isn't known whether the defect can turn negative.", "Counting from the valence-band top, the study from r²SCAN's energies, in HSE06's gap of 5.0 eV, has (+3/+2) at 3.69 eV; (+2/+1) at 4.03 eV; (+1/0) not settled. That puts (+3/+2) 1.28 eV and (+2/+1) 0.93 eV below HSE06's conduction-band bottom.", "At a charge of +3, it has 7 O at 2.12 to 2.49 Å. At a charge of +2, with one unpaired electron and 80% of the atoms' spin on one W, it has 7 O at 2.12 to 2.45 Å. At a charge of +1, with two unpaired electrons and 82% of the atoms' spin on two W, it has 7 O at 2.11 to 2.41 Å.", "At a charge of +1, DD-RSH-CAM leaves a force of 1.0 eV/Å, net of any in the perfect cell, on an atom, so that state might gain up to some tenths of an eV by relaxing.", "The remaining notes are on the crystal's structure and ground state.", "The crystal lies 25 meV per atom above another structure of this formula, a measured one (COD 7712111) in space group P2/c.", "The ground state's band edges weren't searched for again with spin–orbit coupling, so its gap with that may be too wide."], "on_the_method": {"known_error": "This sort of defect wasn't checked systematically, but donors' levels deeper than 0.1 eV were 0.4 eV from measured ones on average, and anion vacancies' 0.2 eV."}}, "run_times": {"this_property": ["Our DFT code, r²SCAN DFPT permittivity and Born charges with their ground state (36 atoms, 24 k-points, further k-points of its own for the field's response): 66 s on 16 vCPUs (Intel Xeon).", "Our DFT code, RPA@r²SCAN dielectric matrix at one q-point with its ground state (36 atoms, 2 k-points, 1,868 empty bands, 150 eV screening cutoff): 56 s on 16 vCPUs (AMD EPYC).", "Our DFT code, DD-RSH-CAM single point (36 atoms, 18 k-points): 3.6 min on 16 vCPUs (AMD EPYC).", "Our DFT code, DD-RSH-CAM's screened stand-in single point with band energies (36 atoms, 18 k-points, bands at 3 k-points): 12 min on 16 vCPUs (Intel Xeon).", "Our DFT code, r²SCAN single point (36 atoms, 24 k-points): 34 s on 4 vCPUs (AMD EPYC).", "Our DFT code, HSE06 single point with band energies (36 atoms, 18 k-points, bands at 3 k-points): 5.7 min on 16 vCPUs (AMD EPYC).", "Our DFT code, r²SCAN single point with band energies (36 atoms, 54 k-points, bands at 4 k-points): 16 s on 16 vCPUs (AMD EPYC).", "Our DFT code, r²SCAN DFPT Γ-point phonons, permittivity and Born charges with their ground state (36 atoms, 24 k-points, further k-points of its own for the field's response): 3.0 min on 16 vCPUs (AMD EPYC).", "pydefect, finite-size charge corrections, 15 runs: 2 to 3 s each on 4 vCPUs (AMD EPYC), summing to 31 s.", "Its runs, timed or not, include those on the perfect crystal, and the semilocal search for the defect's structures."]}}